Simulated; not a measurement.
{"formula": "Sr3CaMnO6", "space_group": "R-3c", "property": "lattice thermal conductivity", "of": {"temperature_K": 300}, "method": {"name": "the phonons' Boltzmann equation with three-phonon, four-phonon and isotope scattering but none by spins, and wave-like tunnelling between branches, on forces from r²SCAN+U", "program": "The DFT code, phono3py 4.13 and FourPhonon 1.3, with our own scripts for the force constants", "known_error": "In our test of r²SCAN near 300 K on 44 crystals that are bonded in three dimensions, it lay typically 13% above single crystals' measured values and 50% above polycrystals', and one in ten was off by a factor of 2. None of those was a metal or a magnet, or held hydrogen."}, "notes": ["Sr and Ca are ordered here on sites with like surroundings, over which a real sample may mix them at random. The conductivity is the ordered model's. Scattering by disorder is left out, so the disordered alloy's may be several times lower, above all where it mixes unlike masses.", "The conductivity is a mean over directions, for the perfect lattice as it is at 0 K, whether or not that survives to this temperature.", "The force constants were fitted to the forces in 64 randomly displaced supercells, with Born charges found by perturbation theory with PBEsol+U, on the crystal as relaxed in that, with a U of 3.9 eV on Mn.", "The forces are those of the antiferromagnetic state that was calculated, at 0 K. Heat that the spins carry is left out, and so is their scattering of phonons. That scattering would lower the lattice's part, above all where the spins are disordered. In our test at 300 K, MnF₂, MnO and MnTe, and NiO and Fe₂O₃ with a U, came out at 0.7 to 1.4 times their measured conductivities, but Cr₂O₃ at 3.4 times.", "The strongest bonds set the cubic forces' share, which says little of a loosely held atom.", "The carriers' medians are weighted by the heat that each mode carries, and that of the free path needn't be the product of the other two. These medians follow whichever modes still carry the heat, so more scattering can raise them.", "Branches are counted from the lowest at each wavevector.", "The phonons' mesh has 375 wavevectors, and a listed mode's share of the heat is that of all its equivalent wavevectors together. The modes nearest Γ also stand for the longer waves that the mesh misses, so their shares, and those of the lowest frequencies, depend on the mesh.", "Tunnelling between branches is in the conductivity, and is left out of the shares of the heat and of the medians.", "The heat capacity and the diffusivity too are the vibrations' alone.", "Wavevectors q are in the reciprocal axes of the conventional cell.", "The remaining notes are on the crystal's structure and ground state.", "In our tests on oxides, the gap in r²SCAN with a U missed measured ones by 0.5 eV on average, and was about as often too wide as too narrow.", "r²SCAN+U can choose the wrong magnetic order, or give one to a crystal that really has none."], "structure": {"cell": {"a": 9.634, "c": 11.371}, "sites": [["Sr", "18e", 0.3643, 0, 0.25], ["Ca", "6a", 0, 0, 0.25], ["Mn", "6b", 0, 0, 0], ["O", "36f", 0.0217, 0.1733, 0.3988]], "relaxed_in": "r²SCAN+U (U = 1.7 eV on Mn)", "starting_structure": "a guess, made by putting other elements into another crystal's structure, and relaxing or resizing it with learned potentials"}, "values": {"conductivity_W_per_m_K": 6.7, "conductivity_by_axis_W_per_m_K": {"a": 5.7, "b": 5.7, "c": 8.6}, "isotopically_pure_conductivity_W_per_m_K": 6.7, "conductivity_in_100_nm_grains_W_per_m_K": 4.7, "conductivity_by_axis_within_one_100_nm_grain_W_per_m_K": {"a": 3.8, "b": 3.8, "c": 6.4}, "frequency_below_which_heat_is_carried_in_100_nm_grains_cm-1": {"50%": 95, "90%": 276}, "percent_of_heat_by_the_lowest_three_branches_in_100_nm_grains": 55, "lattice_thermal_diffusivity_mm2_per_s": 2.7, "isochoric_heat_capacity_MJ_per_m3_K": 2.46, "heat_carriers": {"median_free_path_nm": 33, "median_speed_km_per_s": 3.4, "median_lifetime_ps": 7.6, "percent_of_heat_capacity_that_carries_half_the_heat": 1.0}, "frequency_below_which_heat_is_carried_cm-1": {"50%": 74, "90%": 241}, "percent_of_heat_by_frequency_cm-1": {"0 to 50": 30, "50 to 100": 36, "100 to 150": 13, "150 to 200": 7, "200 to 250": 7, "250 to 300": 1, "300 to 350": 2, "over 350": 4}, "percent_of_heat_by_branch": {"1": 21, "2": 23, "3": 23, "4": 3, "5": 1, "6": 1, "7 to 66": 28}, "modes_that_carry_the_most_heat": [{"branch": 3, "at": "q = (1/5, 0, 0)", "equivalent_wavevectors": 6, "frequency_cm-1": 50, "speed_km_per_s": 6.2, "lifetime_ps": 22, "percent_of_heat": 5.7}, {"branch": 1, "at": "q = (1/5, 0, 0)", "equivalent_wavevectors": 6, "frequency_cm-1": 28, "speed_km_per_s": 3.5, "lifetime_ps": 52, "percent_of_heat": 4.4}, {"branch": 3, "at": "q = (1/5, 0, 1/5)", "equivalent_wavevectors": 6, "frequency_cm-1": 63, "speed_km_per_s": 6.0, "lifetime_ps": 17, "percent_of_heat": 3.4}, {"branch": 3, "at": "q = (0, 0, 1/5)", "equivalent_wavevectors": 2, "frequency_cm-1": 42, "speed_km_per_s": 6.8, "lifetime_ps": 40, "percent_of_heat": 3.2}, {"branch": 3, "at": "q = (0, 1/5, 1/5)", "equivalent_wavevectors": 6, "frequency_cm-1": 62, "speed_km_per_s": 6.0, "lifetime_ps": 15, "percent_of_heat": 2.8}, {"branch": 2, "at": "q = (1/5, 0, 1/5)", "equivalent_wavevectors": 6, "frequency_cm-1": 40, "speed_km_per_s": 3.9, "lifetime_ps": 31, "percent_of_heat": 2.6}, {"branch": 2, "at": "q = (0, 1/5, 1/5)", "equivalent_wavevectors": 6, "frequency_cm-1": 40, "speed_km_per_s": 3.8, "lifetime_ps": 32, "percent_of_heat": 2.6}, {"branch": 2, "at": "q = (1/5, 0, 0)", "equivalent_wavevectors": 6, "frequency_cm-1": 29, "speed_km_per_s": 3.6, "lifetime_ps": 29, "percent_of_heat": 2.5}], "heat_capacity_weighted_anharmonic_linewidth_percent_of_frequency": 1.5, "cubic_forces_at_classical_thermal_displacements_percent_of_harmonic": 13, "four_phonon_percent_of_heat_carrying_phonons_scattering": 5, "tunnelling_percent_of_conductivity": 7}, "ground_state": {"method": "r²SCAN+U", "program": "dft", "energy_above_hull_meV_per_atom": 0, "magnetic_order": "antiferromagnetic"}, "notes_on_the_results": {"notes": ["The conductivity would be 5% higher without four-phonon scattering, and unchanged in the relaxation-time approximation.", "Our own correction for the longest sound waves, which phono3py's mesh samples poorly, gives 13% of the conductivity.", "The grains' walls are taken to scatter every phonon. The conductivity in grains includes 0.45 W/(m K) of tunnelling, which was calculated again with the walls' scattering added to the modes' widths. The values by axis within one grain include tunnelling.", "Tunnelling isn't calculated again for the mean values without four-phonon scattering and with one isotope of each element, but is held at 0.45 W/(m K).", "By the fitted force constants, the lowest optical mode at Γ is 118 cm⁻¹, moving the atoms mostly perpendicular to c, with 99% of its kinetic energy on Sr; and the lowest mode of the waves that double the cell, at q = (1/2, 0, 1/2), is 81 cm⁻¹, moving the atoms mostly perpendicular to c, with 68% of its kinetic energy on Sr, 14% on O and 10% on Ca. A mode can be low because its atoms are heavy, so these shares needn't show which atom is held most loosely.", "A separate calculation of its harmonic spectrum, by frozen waves, found no imaginary mode at its own wavevectors."]}, "run_times": {"this_property": ["Drawing of randomly displaced supercells: 3 s on 4 vCPUs (AMD EPYC).", "r²SCAN+U single point, 68 runs (spin-polarised): from 13 s (66 atoms, 4 k-points) to 83 s (110 atoms, 2×2×2 k-mesh) on 16 vCPUs, summing to 32 min.", "PBEsol+U single point (22 atoms, 32 k-points, spin-polarised): 17 s on 4 vCPUs (AMD EPYC).", "PBEsol+U single point (22 atoms, 128 k-points, spin-polarised): 13 s on 16 vCPUs (AMD EPYC).", "PBEsol+U relaxation (22 atoms, 32 k-points, spin-polarised, 5 steps): 9 s on 16 vCPUs (AMD EPYC).", "PBEsol+U single point with band energies, 2 runs (22 atoms, 128 k-points, spin-polarised): 19 s (bands at 55 k-points) and 19 s (bands at 44 k-points) on 16 vCPUs (AMD EPYC).", "PBEsol+U DFPT permittivity and Born charges with their ground state (22 atoms, 54 k-points, further k-points of its own for the field's response, spin-polarised): 62 s on 16 vCPUs (AMD EPYC).", "phono3py and FourPhonon, phonon Boltzmann transport with three-phonon scattering and randomly sampled four-phonon processes, after a fit of force constants to given forces (22 atoms, 375 three-phonon q-points): 6.3 min on 16 vCPUs (AMD EPYC).", "Together these used 11 vCPU-hours."]}}